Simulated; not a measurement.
{"property": "capture of carriers at a defect's level", "host": "monoclinic HfO₂", "formula": "HfO2", "space_group": "P2_1/c", "defect": "S on a site of O next to Sc on a site of Hf", "symbol": "S_O–Sc_Hf", "level": "(+1/0)", "lies_on": "site 2 of O's 2 kinds (3 Hf at a mean 2.08 Å in the crystal)", "series": ["Capture at the levels of S_O–Sc_Hf in monoclinic HfO₂", "Capture at the (+1/0) level of S_O in monoclinic HfO₂, alone and with a neighbouring defect", "Capture at the (+1/0) level of Sc_Hf in monoclinic HfO₂, alone and with a neighbouring defect"], "method": "Every value is calculated by DFT, and not measured, in our plane-wave PAW DFT code. Each is under its method's name: the screened hybrid HSE06; DD-r²SCAN, which is r²SCAN with a share of 1/ε∞ = 0.22 of unscreened exact exchange; the middle-range hybrid HISS; or plain r²SCAN, whose gap is too narrow. The cell has 144 sites, on r²SCAN's lattice, with one mean-value k-point and smooth cutoffs centred on 510 eV (HSE06 and HISS) and 540 eV (DD-r²SCAN and r²SCAN). Each charge's start came from a search of many sites, shapes and spins in r²SCAN and HSE06, on an earlier build. HSE06 relaxed those starts. To find two states that a downhill path joins, one charge's structure is then given the other charge and relaxed. Each method relaxed both states at those spins, and followed each along the line through the minima, with closed shells kept unpolarised. Lower electronic states were searched for at both minima's structures, and not at the other points. The points take a looser SCF tolerance than the default, which moved a test's energy by under 0.2 meV. Where the carrier leaves its orbital on the defect, the difference of the two curves is extended as a straight line. Levels have Kumagai and Oba's correction (Phys. Rev. B 89, 195205), and count from that method's own band edges. The ions beyond the cell are added, as a second vibration that a point charge displaces, to the relaxation energies, Huang–Rhys factors, light, barriers and cross-sections. Cross-sections follow Alkauskas, Yan and Van de Walle (Phys. Rev. B 90, 075202), on each method's anharmonic curves. All take HSE06's electron–phonon coupling with the bands within 26 meV of the edge, uncorrected for the cell's charge, and a point charge's Sommerfeld factor at HSE06's harmonic mean mass. That analysis is by our own code. There is no spin–orbit coupling, dispersion term, vibrational entropy or narrowing of the gap by vibrations.", "lab_check": {"result": "This kind missed most of the marks that were set before it was compared with measurements. Only its levels passed. The figures are HSE06's, mostly for Si, Ge and GaN, and no gate oxide or silicon nitride was checked.", "levels": "Passed in HSE06 and DD-r²SCAN, and missed in the other two. 55 of 57 were found, and missed by 0.13 eV on average (10% of the gap), and by up to 0.67. DD-r²SCAN's missed by 0.13, HISS's by 0.18 and r²SCAN's by 0.28. Differences within a host missed by 0.14 eV, which is 90% of their mean size, though those over 0.2 eV had the right sign in 93% of pairs. The only three in oxides (Ga₂O₃ and ZnO) were all about 0.4 eV too shallow (34 to 71% of their depth). HSE06's gaps of GaN and AlN are 8% too narrow, and the other hybrids' 5 to 16% too wide. Oxides' gaps may be further off.", "relaxation_energies": "Missed. 20 were too large by 0.17 eV on average (53% of the measured mean), as an offset and not a factor, and the other hybrids' were larger still. In GaN about 0.07 eV of that comes from how the measured ones are defined. Changes within a host were good to 28%, and those over 0.1 eV had the right sign in 96% of pairs. Ten phonon energies were 37% too low, largely as they leave out the ions beyond the cell.", "light": "Missed. All 16 energies were too low, by 0.45 eV on average (17%; DD-r²SCAN's missed by 12% and HISS's by 11%) and by up to 1.3 in ZnO, though changes over 0.2 eV within a host all had the right sign. Ten widths in GaN were within 11% on average, but their order was unreliable.", "cross_sections": "Missed badly. 30 of 44 got a value. The 16 that release under three times their relaxation energy were off by a median factor of 10, and by up to 10⁵. The other 14 were off by a median factor of about 6,000, and by up to 10¹⁰ or more, nearly all too low, as were all 7 at attractive centres.", "barriers": "Missed. The cross-sections' own had a value for only 11, which missed by 0.02 eV on average, or as much as their size. Of the 16 classical barriers on the curves, 8 were under 0.1 eV, and the rest were 0.12 to 2.3 eV. So a high barrier or a small cross-section here doesn't show that the real capture is slow."}, "known_error": "A random sample, of 69 levels of 25 defects, was repeated in HSE06 in a cell about twice as large, at one k-point. In gaps over 2 eV the levels moved by 0.3% of the gap on average, the relaxation energies by 1.5% of their mean and the barriers by 5% of theirs. In narrower gaps those were 1.3%, 7% and 27%, the last mostly in a few cases. Cross-sections typically moved under twofold, but at worst by over 10⁵ (in Ge). By the later, fuller set of those repeats, about one in nine distances between the minima, and one in seven Huang–Rhys factors, moved by 10% or more. Searching 26 crossings in all coordinates changed their barriers by about 20% of their mean, and lowered 5 by over 0.1 eV. In a small cell, VASP's HSE06 repeated 172 sums of the two relaxation energies to 0.3% of their mean in the wider gaps, and to 0.5% in the narrower. In one more it ended in another electronic state, and was 55% higher. A barrier that rests on an extended curve is rough. Searching 61 defects again, with three times the random moves, found a lower state at 7 of their 183 stable charges (4%).", "definitions": "Q is the mass-weighted distance along the straight line from the higher charge's minimum (x = 0) to the lower's (x = 1). A charge's relaxation energy is its energy at the other's structure above its own minimum. Its phonon energy is from the cell's curvature along Q about that minimum, and its Huang–Rhys factor counts the phonons in its relaxation. A barrier on the curves is the least classical energy at which the two states meet, with the carrier at its band's edge. Tunnelling or a crossing off the line can make a real activation energy far lower, and a repulsive centre's field adds to it. Marcus's is (released − λ)²/4λ, for the mean relaxation energy λ, where the two are within twofold. A capture is inverted if it releases more than the final charge's relaxation energy. Light's energies are vertical ones, between the level and that band's edge. They're given where they lie in the gap and both charges keep the carrier on the defect, and don't show that it glows. A width is at half height, for a Gaussian. It takes one vibration along the line for all those in the cell, and so is narrower than they would give wherever soft and stiff ones both take part. A cross-section is for direct capture by many phonons alone, into one final structure, and is the coefficient over √(3kT/m), with the density-of-states mass. It leaves out capture through excited or hydrogen-like states, other vibrations, Auger capture and light, so a real one can be far larger. The carrier is taken to be in its band, though many oxides trap holes by themselves. A host's atom between the sites, with an empty site beside it, has sometimes just swung aside by about 1 Å, with its bonds whole. A small v is a vacancy.", "notes_with_values_in_HSE06_unless_they_name_another_method": ["In this host HSE06 traps a hole with no defect, about 0.11 eV from its band's edge. So a defect binds one only by as much as its level is deeper than that.", "Some of these results are doubtful; see the notes after them."], "band_gap_eV": {"HSE06": 5.72, "DD-r²SCAN": 6.58, "HISS": 6.58, "r²SCAN": 4.59}, "level_above_valence_band_eV": {"HSE06": 2.92, "DD-r²SCAN": 3.26, "HISS": 3.54, "r²SCAN": 1.96}, "distance_between_the_minima_u½Å": {"HSE06": 4.08, "DD-r²SCAN": 4.09, "HISS": 4.07, "r²SCAN": 4.38}, "longest_move_of_an_atom_Å": {"HSE06": 0.39, "DD-r²SCAN": 0.4, "HISS": 0.39, "r²SCAN": 0.44}, "part_of_each_relaxation_energy_from_ions_beyond_the_cell_eV": 0.28, "states": [{"charge": 1, "net_spin_μB": 0, "structure_in_HSE06": "One S lies between the sites, with 1 O at 1.68 Å, 1 Sc at 2.45 Å and 2 Hf at 2.51 to 2.61 Å. One Sc lies 0.31 Å from a 7-fold site of Hf, with 6 O at 2.01 to 2.28 Å and 1 S at 2.45 Å. A 3-fold site of O is empty, 1.28 Å from the S and 2.33 Å from the Sc. Those two atoms are 2.45 Å apart.", "relaxation_energy_eV": {"HSE06": 2.46, "DD-r²SCAN": 2.56, "HISS": 2.82, "r²SCAN": 2.08}, "phonon_energy_meV": {"HSE06": 52, "DD-r²SCAN": 53, "HISS": 56, "r²SCAN": 49}, "Huang_Rhys_factor": {"HSE06": 45.0, "DD-r²SCAN": 46.0, "HISS": 49.0, "r²SCAN": 40.0}}, {"charge": 0, "net_spin_μB": 1, "structure_in_HSE06": "One S lies 0.96 Å from a 3-fold site of O, with 8 O at 2.34 to 3.00 Å, 1 Sc at 2.41 Å and 3 Hf at 2.44 to 2.85 Å. One Sc lies 0.32 Å from a 7-fold site of Hf, with 6 O at 2.05 to 2.38 Å and 1 S at 2.41 Å. Those two atoms are 2.41 Å apart. Only an atom's twelve nearest neighbours are counted, and others may be as near as the last.", "relaxation_energy_eV": {"HSE06": 2.17, "DD-r²SCAN": 2.29, "HISS": 2.33, "r²SCAN": 2.15}, "phonon_energy_meV": {"HSE06": 27, "DD-r²SCAN": 27, "HISS": 28, "r²SCAN": 24}, "Huang_Rhys_factor": {"HSE06": 73.0, "DD-r²SCAN": 77.0, "HISS": 77.0, "r²SCAN": 81.0}}], "electron_capture": {"reaction": "S_O–Sc_Hf(+1) + e⁻ → S_O–Sc_Hf(0)", "centre": "attractive", "energy_released_eV": {"HSE06": 2.8, "DD-r²SCAN": 3.32, "HISS": 3.03, "r²SCAN": 2.62}, "barrier_rests_on_an_extended_curve_in": "HSE06, DD-r²SCAN, HISS and r²SCAN", "barrier_on_the_curves_eV": {"HSE06": 0.06, "DD-r²SCAN": "0.2 to 0.4, by where the extension begins", "HISS": "0.1 to 0.2, by where the extension begins", "r²SCAN": 0.06}, "Marcus's_barrier_eV": {"HSE06": 0.03, "DD-r²SCAN": 0.08, "HISS": 0.02, "r²SCAN": 0.03}, "emitted_light_eV": {"HSE06": 0.63, "DD-r²SCAN": 1.03, "HISS": 0.71, "r²SCAN": 0.47}, "its_width_at_0_K_eV": {"DD-r²SCAN": 0.59}, "absorbed_light_that_frees_the_carrier_eV": {"HSE06": 5.27, "DD-r²SCAN": 5.88, "HISS": 5.85}, "doubts_on_the_cross_section": "With the coupling at S_O–Sc_Hf(+1) instead, HSE06 gives 1e-16 cm², though that coupling may be another orbital's. An attractive centre often captures much faster through its hydrogen-like states.", "direct_multiphonon_cross_section_at_300_K_cm²": {"HSE06": 2.1e-15, "r²SCAN": 2.6e-15}, "in_HSE06": {"coupling_eV_per_u½Å": 0.0047, "coupling_taken_at": "S_O–Sc_Hf(0)", "Sommerfeld_factor_at_300_K": 10.0, "coefficient_at_300_K_cm³_per_s": 2e-08, "cross_section_cm²": {"150 K": 3.6e-15, "450 K": 1.7e-15}, "its_activation_energy_near_300_K_eV": -0.02}}, "hole_capture": {"reaction": "S_O–Sc_Hf(0) + h⁺ → S_O–Sc_Hf(+1)", "centre": "neutral", "energy_released_eV": {"HSE06": 2.92, "DD-r²SCAN": 3.26, "HISS": 3.54, "r²SCAN": 1.96}, "barrier_on_the_curves_eV": {"HSE06": 0.04, "HISS": 0.08, "r²SCAN": 0.0}, "Marcus's_barrier_eV": {"HSE06": 0.04, "DD-r²SCAN": 0.07, "HISS": 0.09, "r²SCAN": 0.0}, "emitted_light_eV": {"HSE06": 0.45, "DD-r²SCAN": 0.7, "HISS": 0.72}, "absorbed_light_that_frees_the_carrier_eV": {"HSE06": 5.09, "DD-r²SCAN": 5.55, "HISS": 5.87, "r²SCAN": 4.12}, "doubts_on_the_cross_section": "In HSE06 the curves cross close to the minimum at which the coupling was taken, where a coupling that is linear in the move vanishes, so the cross-section may be off tenfold or more, mostly by being too small. With the coupling at S_O–Sc_Hf(+1) instead, HSE06 gives 5.5e-16 cm², though that coupling may be another orbital's.", "direct_multiphonon_cross_section_at_300_K_cm²": {"HSE06": 2.7e-17, "DD-r²SCAN": 1.1e-17, "HISS": 1.3e-17}, "its_range_among_the_hybrids_in_decades": 0.4, "in_HSE06": {"coupling_eV_per_u½Å": 0.0086, "coupling_taken_at": "S_O–Sc_Hf(0)", "Sommerfeld_factor_at_300_K": 1.0, "coefficient_at_300_K_cm³_per_s": 1.8e-10, "cross_section_cm²": {"150 K": 1.9e-17, "450 K": 3.2e-17}, "its_activation_energy_near_300_K_eV": 0.01}}, "agreement_between_methods": {"the_level_lies": {"in the gap's upper half": "HSE06 and HISS", "in the gap's lower half": "DD-r²SCAN and r²SCAN"}, "the_lower_barrier_on_the_curves_is": {"neither, within 0.05 eV or both too high": "HSE06", "the hole's": "r²SCAN"}, "the_electron's_capture_is": {"inverted": "HSE06, DD-r²SCAN, HISS and r²SCAN"}, "the_hole's_capture_is": {"inverted": "HSE06, DD-r²SCAN and HISS", "not inverted": "r²SCAN"}, "range_of_λ_among_the_hybrids_as_percent_of_its_mean": 10}, "atoms_in_HSE06": {"orbital_that_takes_the_carrier": "By Löwdin's projections at x = 0.5 and one k-point, which can make like atoms differ, it has 45% on S1 (mostly p) and 26% on O1 (mostly p), and 1% on the half of the atoms that is furthest from the defect.", "bonds_and_near_distances_that_change_most_Å_from_+1_to_0": ["S1–O1 1.678 → 2.340", "Hf1–S1 3.273 → 2.848", "Hf4–S1 3.302 → 3.482", "Hf3–S1 2.607 → 2.786", "Hf3–O1 2.223 → 2.070", "Hf5–S1 3.340 → 3.195"], "columns": "atom | place at x = 0, in Å from the defect's middle | move to x = 1, in Å | moments at x = 0 and 1, in μB | Bader charges likewise", "nearest_atoms": ["S1 | 0.29 -0.83 0.58 | -0.06 -0.03 -0.38 | 0.00 0.48 | -0.10 -0.79", "Sc1 | -0.81 1.30 0.06 | 0.00 0.01 0.08 | 0.00 0.03 | 2.11 2.11", "O1 | 0.20 0.30 1.82 | -0.18 0.23 0.26 | 0.00 0.27 | -1.26 -1.22", "O2 | -1.38 2.60 -1.38 | 0.00 -0.01 0.02 | 0.00 0.00 | -1.40 -1.40", "O3 | -1.78 2.63 1.28 | -0.03 0.04 0.02 | 0.00 0.00 | -1.40 -1.39", "O4 | 1.09 2.09 0.33 | -0.01 0.02 0.01 | 0.00 0.00 | -1.37 -1.36", "O5 | -1.67 0.01 -1.57 | -0.08 -0.01 -0.03 | 0.00 0.01 | -1.42 -1.41", "Hf1 | -0.29 -1.17 -2.62 | 0.02 0.01 0.04 | 0.00 0.04 | 2.74 2.73", "O6 | -2.29 -0.06 1.12 | -0.05 0.01 -0.03 | 0.00 0.00 | -1.40 -1.40", "Hf2 | 2.49 -1.63 -0.33 | -0.01 -0.02 -0.01 | 0.00 0.02 | 2.69 2.68", "O7 | 1.48 -2.10 -2.13 | 0.03 -0.05 -0.06 | 0.00 0.02 | -1.37 -1.37", "O8 | 1.20 -3.22 0.27 | 0.04 -0.06 0.00 | 0.00 0.02 | -1.34 -1.35", "Hf3 | -1.17 -1.21 2.70 | 0.08 0.09 -0.07 | 0.00 0.00 | 2.74 2.76", "O9 | 0.92 0.38 -3.17 | 0.01 0.00 0.00 | 0.00 0.00 | -1.37 -1.37", "Hf4 | 1.91 1.54 2.22 | -0.10 -0.04 0.01 | 0.00 0.01 | 2.76 2.77", "Hf5 | -2.85 -1.52 -0.33 | 0.01 0.01 -0.02 | 0.00 0.00 | 2.78 2.78"]}, "curves_in_HSE06": {"columns": "x | Q in u½Å | the cell's energy in eV above its own minimum, of S_O–Sc_Hf(+1) | of S_O–Sc_Hf(0). Brackets mark a point that the curve leaves out, as one charge's electrons are changing their state there or before it, and a dash one that wasn't obtained.", "points": ["-0.53 | -2.17 | 2.661 | –", "-0.42 | -1.71 | 1.449 | –", "-0.30 | -1.21 | 0.633 | (3.269)", "-0.20 | -0.80 | 0.245 | (2.710)", "0.00 | 0.00 | 0.000 | (1.890)", "0.25 | 1.02 | 0.257 | 1.050", "0.50 | 2.04 | 0.823 | 0.441", "0.75 | 3.06 | 1.501 | 0.101", "1.00 | 4.08 | 2.179 | 0.000", "1.29 | 5.25 | 2.891 | 0.107", "1.70 | 6.93 | (3.767) | 0.546", "2.15 | 8.78 | – | 1.542", "2.44 | 9.96 | – | 2.679"]}, "host_crystal": {"primitive_cell_Å": ["5.1136 0.0000 -0.0068", "0.0000 5.1816 0.0000", "-0.8647 0.0000 5.2237"], "supercell_matrix": [[-1, 2, -1], [1, 2, 1], [2, -1, -1]], "nearest_image_Å": 12.4, "means_over_directions_in_r²SCAN": {"optical_permittivity": 4.55, "static_permittivity": 17.6, "mean_longitudinal_optical_phonon_meV": 83}, "masses_of_one_band_and_valley_in_HSE06": {"electron": {"density_of_states": 1.6, "harmonic_mean": 1.3}, "hole": {"density_of_states": 3.1, "harmonic_mean": 2.7}}}, "notes_on_the_results": {"notes_with_values_in_HSE06_unless_they_name_another_method": ["In S_O–Sc_Hf(+1), S has left its site.", "At the other charge's structure S_O–Sc_Hf(+1) has a lower electronic state than the one whose values are given: by 0.12 eV in DD-r²SCAN (net spin 0 μB) and 0.11 eV in HISS (net spin 0 μB).", "S_O–Sc_Hf(0) is never the lowest charge (a negative U), by at least 0.54 eV: +1 and -1 are equal at 2.37 eV from the valence band's edge.", "In HSE06 and HISS the curves leave out one or more points at or between the minima, from where the energy or slope breaks from their trend, so barriers beyond that are less sure.", "In HISS the range of the electron's barrier includes an extension from a point at which two orbitals seem to mix, which tends to be too high."]}, "run_times": ["HSE06 relaxation and search for lower electronic states in our DFT code, 3 runs (144 atoms): 32 to 46 s each on one H100.", "HSE06 in our DFT code: both charges' relaxations, the points of both curves, and the searches for lower electronic states (144 atoms): 299 s on one H100.", "HSE06 relaxation of the perfect supercell, and band edges in the primitive cell, in our DFT code (144 atoms): 19 s on one H200.", "HSE06 electron–phonon couplings with the band edges in our DFT code (144 atoms): 174 s on one H100.", "DD-r²SCAN in our DFT code: both charges' relaxations, the points of both curves, and the searches for lower electronic states (144 atoms): 338 s on one H100.", "DD-r²SCAN relaxation of the perfect supercell, and band edges in the primitive cell, in our DFT code (144 atoms): 17 s on one H200.", "HISS in our DFT code: both charges' relaxations, the points of both curves, and the searches for lower electronic states (144 atoms): 342 s on one H100.", "HISS relaxation of the perfect supercell, and band edges in the primitive cell, in our DFT code (144 atoms): 49 s on one H200.", "r²SCAN in our DFT code: both charges' relaxations, the points of both curves, and the searches for lower electronic states (144 atoms): 1,705 s on 32 vCPUs (AMD EPYC 9755).", "r²SCAN relaxation of the perfect supercell, and band edges in the primitive cell, in our DFT code (144 atoms): 20 s on 32 vCPUs (AMD EPYC)."]}